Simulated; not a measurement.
{"material": "Nb on F-terminated diamond(001)", "family": "contacts to diamond", "design": {"semiconductor": "diamond", "face": "(001)", "contact": "Nb", "termination": "F"}, "name": "Nb on F-terminated diamond(001)", "semiconductor": "diamond", "semiconductor_face": "(001)", "contact": "Nb", "contact_structure": "bcc", "contact_space_group": "Im-3m", "spin": "none, so any magnetic order is left out", "terminating_element": "F", "segregated_element": null, "method": "Periodic cells of alternating semiconductor and contact, each with two interfaces and its own orientation of the contact, which takes the strain. The learned potential PET-MAD chose each cell's endings and arrangement. Our DFT code then relaxed all but the semiconductor's middle in r²SCAN (PAW, 480 eV). A barrier joins r²SCAN's Fermi level to the bulk's HSE06 band edges through the electrostatic potential in that middle, with spin–orbit coupling in the valence edge. It and the interface energy are means of the cell's two interfaces. The interface energy is against the bulk semiconductor and the strained contact, whose strain energy is the learned potential's, at the chemical potentials given, which are in the middle of any range that is left free, and against the pure element for any added atoms. That with no reservoir has each cell at the potentials that favour it least, of those that the two crystals allow. A relaxation has settled once its forces are under 0.12 eV/Å and the next step promises under 0.03 eV, or once they are under 0.35 eV/Å and two steps have gained under 0.03 eV.", "check_against_measurements": {"summary": "This method failed its comparison with measurements on such contacts. Against published hole barriers of 38 contacts on bare or terminated diamond, it was 0.62 eV off (root mean square), and 0.31 eV too high on average. The difference between two contacts or terminations was 0.66 eV off, which ties with the 0.67 eV of predicting none. Compounds and interface energies are unchecked. That comparison came before terminated faces were made to keep their order, and a rerun of most of those cases was no better. The calculated gap is 5.30 eV, against a measured 5.47 (as quoted by Baumann and Nemanich, Journal of Applied Physics 83, 2072, 1998). So these values are this method's, and aren't known to be a real contact's.", "properties": {}}, "notes": ["the interface energy includes the added atoms' binding, against their own gas or crystal, so it can be negative", "every interface is clean and at 0 K; the search lets the outer 3 to 4 Å of each crystal mix, which for a reactive metal can take up most or all of the contact, as that may be only 11 Å thick", "the search is short and can miss the lowest arrangement, and the barriers have no image lowering or band bending", "the k-mesh is shifted to leave out the zone's centre, so states at a band's very edge aren't sampled; a negative barrier means that the Fermi level lies in the band, and its size is rough", "VASP supplied the band edges' small steps from the k-mesh to the true extrema, and the spin–orbit shift", "each face has one terminating atom for each of its outer atoms, and the search favoured arrangements that keep that layer on it under the contact"], "caution": "Some of these results are doubtful; see the notes after them.", "electron_barrier_eV": 0.86, "hole_barrier_eV": 4.43, "hse06_band_gap_eV": 5.3, "interface_energy_J_per_m2": -1.82, "interface_energy_with_no_reservoir_J_per_m2": -1.82, "values_are": "means over the cells", "cells_without_a_result": 0, "barrier_standard_error_eV": 0.25, "barrier_standard_error_is": "from these cells' scatter", "chemical_potentials_against_the_elements_eV": {"C": 0.0, "Nb": 0.0}, "cells": [{"contact_face": "(310)", "contact_strains_percent": [1.7, -3.6], "area_angstrom2": 50.7, "formula": "C144F16Nb36", "electron_barrier_eV": 0.54, "hole_barrier_eV": 4.76, "interface_energy_J_per_m2": -1.79, "k_mesh": [4, 4, 1], "largest_force_eV_per_angstrom": 0.333, "relaxation_settled": true, "thickest_mixed_layer_angstrom": 0.0, "contact_atoms": 36, "contact_atoms_over_3.6_angstrom_from_the_semiconductors": 36, "structure_from_the_learned_potential": {"lattice_angstrom": [[5.035, 5.035, 0.0], [-5.035, 5.035, 0.0], [2.261, 1.456, 33.233]], "species": ["Nb", "Nb", "Nb", "Nb", "Nb", "Nb", "Nb", "Nb", "Nb", "Nb", "Nb", "Nb", "F", "F", "F", "F", "F", "F", "F", "F", "C", "C", "C", "C", "C", "C", "C", "C", "C", "C", "C", "C", "C", "C", "C", "C", "C", "C", "C", "C", "C", "C", "C", "C", "C", "C", "C", "C", "C", "C", "C", "C", "C", "C", "C", "C", "C", "C", "C", "C", "C", "C", "C", "C", "C", "C", "C", "C", "C", "C", "C", "C", "C", "C", "C", "C", "C", "C", "C", "C", "C", "C", "C", "C", "C", "C", "C", "C", "C", "C", "C", "C", "C", "C", "C", "C", "C", "C", "C", "C", "C", "C", "C", "C", "C", "C", "C", "C", "C", "C", "C", "C", "C", "C", "C", "C", "C", "C", "C", "C", "C", "C", "C", "C", "C", "C", "C", "C", "C", "C", "C", "C", "C", "C", "C", "C", "C", "C", "C", "C", "C", "C", "C", "C", "C", "C", "C", "C", "C", "C", "C", "C", "C", "C", "C", "C", "C", "C", "C", "C", "C", "C", "C", "C", "F", "F", "F", "F", "F", "F", "F", "F", "Nb", "Nb", "Nb", "Nb", "Nb", "Nb", "Nb", "Nb", "Nb", "Nb", "Nb", "Nb", "Nb", "Nb", "Nb", "Nb", "Nb", "Nb", "Nb", "Nb", "Nb", "Nb", "Nb", "Nb"], "cartesian_positions_angstrom": [[-0.932, 1.834, -14.378], [0.74, 6.867, -14.375], [-2.612, 6.863, -14.362], [-0.938, 4.853, -13.317], [-4.29, 4.856, -13.311], [2.42, 4.86, -13.294], [-2.623, 2.902, -12.288], [0.766, 2.872, -12.261], [-0.956, 7.896, -12.258], [4.092, 5.991, -11.44], [0.736, 5.963, -11.424], [-2.624, 5.88, -11.367], [-1.262, 5.04, -9.236], [-3.779, 5.031, -9.235], [1.274, 5.021, -9.223], [1.271, 2.534, -9.206], [3.775, 5.011, -9.22], [-1.255, 2.514, -9.219], [-1.26, 7.58, -9.205], [1.254, 7.549, -9.218], [1.261, 2.065, -7.91], [-1.256, 7.106, -7.91], [-1.26, 5.499, -7.914], [-3.777, 5.493, -7.913], [1.261, 5.493, -7.907], [-1.26, 2.064, -7.914], [3.779, 5.496, -7.909], [1.262, 7.096, -7.913], [-2.517, 5.113, -7.137], [2.521, 5.108, -7.136], [0.0, 0.075, -7.135], [-0.0, 5.11, -7.14], [-0.001, 2.439, -7.133], [-2.517, 7.476, -7.129], [2.519, 7.478, -7.132], [0.005, 7.473, -7.129], [0.001, 3.774, -6.318], [2.522, 3.773, -6.316], [-2.518, 3.778, -6.316], [0.001, 8.809, -6.317], [-2.512, 6.294, -6.142], [0.001, 1.259, -6.144], [2.521, 6.296, -6.145], [0.004, 6.293, -6.145], [-3.776, 3.776, -5.381], [-1.258, 3.772, -5.386], [1.26, 3.779, -5.385], [3.778, 3.777, -5.384], [-1.258, 1.26, -5.293], [-3.775, 6.292, -5.291], [-1.254, 6.295, -5.287], [1.262, 6.291, -5.293], [-1.259, 2.524, -4.445], [1.26, 5.027, -4.448], [-1.258, 5.025, -4.448], [1.26, 2.526, -4.448], [1.257, 7.559, -4.446], [3.776, 5.029, -4.45], [-3.778, 5.026, -4.445], [-1.258, 7.562, -4.444], [0.0, 0.0, -3.561], [0.0, 2.518, -3.561], [-2.518, 2.518, -3.561], [-2.518, 5.036, -3.561], [2.518, 2.518, -3.561], [2.518, 5.036, -3.561], [0.0, 5.036, -3.561], [0.0, 7.553, -3.561], [0.0, 1.259, -2.67], [0.0, 3.777, -2.67], [-2.518, 3.777, -2.67], [-2.518, 6.294, -2.67], [2.518, 3.777, -2.67], [2.518, 6.294, -2.67], [0.0, 6.294, -2.67], [0.0, 8.812, -2.67], [-3.777, 3.777, -1.78], [1.259, 1.259, -1.78], [-1.259, 1.259, -1.78], [-1.259, 3.777, -1.78], [-1.259, 6.294, -1.78], [3.777, 3.777, -1.78], [1.259, 3.777, -1.78], [1.259, 6.294, -1.78], [-3.777, 5.036, -0.89], [1.259, 2.518, -0.89], [-1.259, 2.518, -0.89], [-1.259, 5.036, -0.89], [-1.259, 7.553, -0.89], [3.777, 5.036, -0.89], [1.259, 5.036, -0.89], [1.259, 7.553, -0.89], [-2.518, 2.518, 0.0], [-2.518, 5.036, 0.0], [0.0, 0.0, 0.0], [0.0, 2.518, 0.0], [0.0, 5.036, 0.0], [0.0, 7.553, 0.0], [2.518, 2.518, 0.0], [2.518, 5.036, 0.0], [-2.518, 3.777, 0.89], [-2.518, 6.294, 0.89], [0.0, 1.259, 0.89], [0.0, 3.777, 0.89], [0.0, 6.294, 0.89], [0.0, 8.812, 0.89], [2.518, 3.777, 0.89], [2.518, 6.294, 0.89], [-1.259, 1.259, 1.78], [-1.259, 3.777, 1.78], [-3.777, 3.777, 1.78], [1.259, 1.259, 1.78], [1.259, 3.777, 1.78], [1.259, 6.294, 1.78], [-1.259, 6.294, 1.78], [3.777, 3.777, 1.78], [-1.259, 2.518, 2.67], [-1.259, 5.036, 2.67], [-3.777, 5.036, 2.67], [1.259, 2.518, 2.67], [1.259, 5.036, 2.67], [1.259, 7.553, 2.67], [-1.259, 7.553, 2.67], [3.777, 5.036, 2.67], [0.0, 0.0, 3.561], [0.0, 2.518, 3.561], [-2.518, 2.518, 3.561], [-2.518, 5.036, 3.561], [2.518, 2.518, 3.561], [2.518, 5.036, 3.561], [0.0, 5.036, 3.561], [0.0, 7.553, 3.561], [-2.516, 3.775, 4.407], [0.0, 8.816, 4.405], [2.518, 3.779, 4.407], [0.002, 3.777, 4.409], [2.518, 6.293, 4.497], [-0.005, 6.293, 4.499], [0.006, 1.257, 4.5], [-2.519, 6.295, 4.498], [-1.259, 3.776, 5.264], [1.26, 8.811, 5.258], [1.26, 3.78, 5.265], [3.779, 3.777, 5.262], [-1.262, 6.294, 5.432], [1.258, 6.296, 5.421], [-1.255, 1.256, 5.425], [1.261, 1.253, 5.435], [1.259, 4.968, 6.251], [1.264, 7.628, 6.238], [-1.255, 7.629, 6.248], [3.779, 4.962, 6.253], [-1.26, 2.588, 6.242], [1.261, 2.592, 6.248], [-1.255, 4.962, 6.25], [-3.772, 4.954, 6.249], [0.002, 4.577, 7.025], [2.519, 4.581, 7.024], [0.006, 8.003, 7.024], [-2.516, 2.965, 7.024], [0.006, 9.61, 7.027], [-0.002, 2.969, 7.025], [2.522, 2.974, 7.027], [-2.514, 4.569, 7.024], [0.027, 7.53, 8.321], [2.537, 2.528, 8.338], [2.515, 5.054, 8.339], [0.012, 5.051, 8.338], [2.538, 7.538, 8.327], [-0.001, 2.525, 8.34], [-2.509, 5.02, 8.35], [-5.03, 5.029, 8.349], [-3.756, 4.15, 10.466], [2.952, 4.047, 10.535], [-0.397, 4.044, 10.538], [-0.37, 7.155, 11.37], [-2.099, 2.119, 11.373], [1.285, 2.077, 11.406], [1.29, 5.144, 12.405], [4.649, 5.15, 12.423], [-2.069, 5.151, 12.422], [1.298, 8.176, 13.468], [2.982, 3.136, 13.484], [-0.384, 3.136, 13.484], [-3.732, 6.182, 14.556], [-0.371, 6.182, 14.554], [2.978, 6.182, 14.553], [-2.049, 4.196, 15.634], [1.313, 4.199, 15.638], [-0.365, 9.232, 15.634], [-0.364, 2.22, 16.705], [-2.036, 7.258, 16.707], [1.315, 7.258, 16.708], [-3.717, 5.273, 17.786], [-0.357, 5.274, 17.785], [3.005, 5.273, 17.788]]}, "structure_relaxed_in_r2scan": {"lattice_angstrom": [[5.035, 5.035, 0.0], [-5.035, 5.035, 0.0], [2.247, 1.573, 35.12]], "species": ["Nb", "Nb", "Nb", "Nb", "Nb", "Nb", "Nb", "Nb", "Nb", "Nb", "Nb", "Nb", "F", "F", "F", "F", "F", "F", "F", "F", "C", "C", "C", "C", "C", "C", "C", "C", "C", "C", "C", "C", "C", "C", "C", "C", "C", "C", "C", "C", "C", "C", "C", "C", "C", "C", "C", "C", "C", "C", "C", "C", "C", "C", "C", "C", "C", "C", "C", "C", "C", "C", "C", "C", "C", "C", "C", "C", "C", "C", "C", "C", "C", "C", "C", "C", "C", "C", "C", "C", "C", "C", "C", "C", "C", "C", "C", "C", "C", "C", "C", "C", "C", "C", "C", "C", "C", "C", "C", "C", "C", "C", "C", "C", "C", "C", "C", "C", "C", "C", "C", "C", "C", "C", "C", "C", "C", "C", "C", "C", "C", "C", "C", "C", "C", "C", "C", "C", "C", "C", "C", "C", "C", "C", "C", "C", "C", "C", "C", "C", "C", "C", "C", "C", "C", "C", "C", "C", "C", "C", "C", "C", "C", "C", "C", "C", "C", "C", "C", "C", "C", "C", "C", "C", "F", "F", "F", "F", "F", "F", "F", "F", "Nb", "Nb", "Nb", "Nb", "Nb", "Nb", "Nb", "Nb", "Nb", "Nb", "Nb", "Nb", "Nb", "Nb", "Nb", "Nb", "Nb", "Nb", "Nb", "Nb", "Nb", "Nb", "Nb", "Nb"], "cartesian_positions_angstrom": [[-0.934, 1.828, -15.389], [0.744, 6.864, -15.39], [-2.612, 6.864, -15.39], [-0.934, 4.882, -14.323], [-4.292, 4.882, -14.324], [2.423, 4.882, -14.325], [-2.612, 2.821, -13.283], [0.743, 2.82, -13.282], [-0.934, 7.857, -13.28], [4.098, 5.852, -12.447], [0.748, 5.852, -12.45], [-2.614, 5.853, -12.452], [-1.257, 5.037, -9.212], [-3.773, 5.046, -9.198], [1.26, 5.027, -9.213], [1.265, 2.538, -9.206], [3.772, 5.036, -9.208], [-1.261, 2.531, -9.206], [-1.259, 7.561, -9.206], [1.257, 7.557, -9.206], [1.262, 2.08, -7.938], [-1.259, 7.109, -7.936], [-1.257, 5.488, -7.937], [-3.774, 5.494, -7.924], [1.256, 5.485, -7.94], [-1.261, 2.075, -7.936], [3.775, 5.489, -7.933], [1.258, 7.106, -7.935], [-2.513, 5.116, -7.129], [2.514, 5.115, -7.134], [-0.001, 0.082, -7.13], [0.0, 5.113, -7.133], [0.001, 2.44, -7.131], [-2.516, 7.478, -7.127], [2.516, 7.476, -7.126], [-0.0, 7.476, -7.127], [0.001, 3.777, -6.318], [2.517, 3.78, -6.316], [-2.517, 3.78, -6.315], [0.0, 8.815, -6.316], [-2.52, 6.296, -6.145], [-0.002, 1.262, -6.145], [2.516, 6.293, -6.145], [-0.003, 6.293, -6.147], [-3.776, 3.778, -5.389], [-1.257, 3.779, -5.389], [1.258, 3.78, -5.389], [3.777, 3.779, -5.39], [-1.261, 1.26, -5.292], [-3.779, 6.296, -5.293], [-1.261, 6.294, -5.294], [1.255, 6.294, -5.293], [-1.258, 2.528, -4.45], [1.259, 5.028, -4.449], [-1.259, 5.029, -4.449], [1.259, 2.528, -4.451], [1.259, 7.562, -4.451], [3.776, 5.028, -4.45], [-3.776, 5.029, -4.45], [-1.259, 7.562, -4.452], [0.0, 0.0, -3.561], [0.0, 2.518, -3.561], [-2.518, 2.518, -3.561], [-2.518, 5.036, -3.561], [2.518, 2.518, -3.561], [2.518, 5.036, -3.561], [0.0, 5.036, -3.561], [0.0, 7.553, -3.561], [0.0, 1.259, -2.67], [0.0, 3.777, -2.67], [-2.518, 3.777, -2.67], [-2.518, 6.294, -2.67], [2.518, 3.777, -2.67], [2.518, 6.294, -2.67], [0.0, 6.294, -2.67], [0.0, 8.812, -2.67], [-3.777, 3.777, -1.78], [1.259, 1.259, -1.78], [-1.259, 1.259, -1.78], [-1.259, 3.777, -1.78], [-1.259, 6.294, -1.78], [3.777, 3.777, -1.78], [1.259, 3.777, -1.78], [1.259, 6.294, -1.78], [-3.777, 5.036, -0.89], [1.259, 2.518, -0.89], [-1.259, 2.518, -0.89], [-1.259, 5.036, -0.89], [-1.259, 7.553, -0.89], [3.777, 5.036, -0.89], [1.259, 5.036, -0.89], [1.259, 7.553, -0.89], [-2.518, 2.518, 0.0], [-2.518, 5.036, 0.0], [0.0, 0.0, 0.0], [0.0, 2.518, 0.0], [0.0, 5.036, 0.0], [0.0, 7.553, 0.0], [2.518, 2.518, 0.0], [2.518, 5.036, 0.0], [-2.518, 3.777, 0.89], [-2.518, 6.294, 0.89], [0.0, 1.259, 0.89], [0.0, 3.777, 0.89], [0.0, 6.294, 0.89], [0.0, 8.812, 0.89], [2.518, 3.777, 0.89], [2.518, 6.294, 0.89], [-1.259, 1.259, 1.78], [-1.259, 3.777, 1.78], [-3.777, 3.777, 1.78], [1.259, 1.259, 1.78], [1.259, 3.777, 1.78], [1.259, 6.294, 1.78], [-1.259, 6.294, 1.78], [3.777, 3.777, 1.78], [-1.259, 2.518, 2.67], [-1.259, 5.036, 2.67], [-3.777, 5.036, 2.67], [1.259, 2.518, 2.67], [1.259, 5.036, 2.67], [1.259, 7.553, 2.67], [-1.259, 7.553, 2.67], [3.777, 5.036, 2.67], [0.0, 0.0, 3.561], [0.0, 2.518, 3.561], [-2.518, 2.518, 3.561], [-2.518, 5.036, 3.561], [2.518, 2.518, 3.561], [2.518, 5.036, 3.561], [0.0, 5.036, 3.561], [0.0, 7.553, 3.561], [-2.521, 3.776, 4.402], [-0.0, 8.812, 4.404], [2.516, 3.776, 4.409], [0.001, 3.775, 4.408], [2.518, 6.295, 4.497], [-0.005, 6.295, 4.498], [-0.0, 1.26, 4.499], [-2.512, 6.295, 4.497], [-1.263, 3.776, 5.255], [1.258, 8.816, 5.257], [1.259, 3.776, 5.263], [3.777, 3.777, 5.257], [-1.259, 6.297, 5.436], [1.257, 6.298, 5.427], [-1.26, 1.26, 5.43], [1.262, 1.261, 5.425], [1.257, 4.96, 6.244], [1.262, 7.635, 6.24], [-1.258, 7.636, 6.245], [3.779, 4.957, 6.244], [-1.256, 2.598, 6.241], [1.253, 2.594, 6.243], [-1.256, 4.954, 6.245], [-3.779, 4.96, 6.243], [0.001, 4.586, 7.052], [2.517, 4.582, 7.041], [0.004, 7.999, 7.046], [-2.515, 2.968, 7.045], [0.001, 9.619, 7.049], [-0.002, 2.967, 7.054], [2.513, 2.961, 7.045], [-2.52, 4.589, 7.044], [-0.001, 7.544, 8.315], [2.508, 2.508, 8.317], [2.517, 5.03, 8.318], [-0.006, 5.034, 8.33], [2.526, 7.543, 8.312], [0.0, 2.514, 8.327], [-2.516, 5.042, 8.318], [-5.027, 5.035, 8.322], [-3.722, 4.139, 11.427], [2.986, 4.143, 11.423], [-0.36, 4.143, 11.423], [-0.367, 7.173, 12.258], [-2.042, 2.138, 12.258], [1.312, 2.137, 12.26], [1.313, 5.112, 13.298], [4.669, 5.112, 13.296], [-2.043, 5.112, 13.296], [1.313, 8.166, 14.362], [2.991, 3.131, 14.362], [-0.365, 3.131, 14.361], [-3.723, 6.194, 15.445], [-0.366, 6.195, 15.442], [2.992, 6.195, 15.443], [-2.043, 4.229, 16.52], [1.313, 4.23, 16.522], [-0.366, 9.264, 16.52], [-0.365, 2.3, 17.569], [-2.045, 7.336, 17.57], [1.313, 7.337, 17.57], [-3.722, 5.371, 18.648], [-0.365, 5.371, 18.646], [2.991, 5.371, 18.647]]}}, {"contact_face": "(110)", "contact_strains_percent": [5.6, -6.6], "area_angstrom2": 38.0, "formula": "C120F12Nb30", "electron_barrier_eV": 1.36, "hole_barrier_eV": 3.94, "interface_energy_J_per_m2": -2.04, "k_mesh": [6, 4, 1], "largest_force_eV_per_angstrom": 0.232, "relaxation_settled": true, "thickest_mixed_layer_angstrom": 0.0, "contact_atoms": 30, "contact_atoms_over_3.6_angstrom_from_the_semiconductors": 30, "structure_from_the_learned_potential": {"lattice_angstrom": [[2.518, 5.035, 0.0], [-5.035, 5.035, 0.0], [1.268, 1.865, 36.101]], "species": ["Nb", "Nb", "Nb", "Nb", "Nb", "Nb", "Nb", "Nb", "Nb", "Nb", "F", "F", "F", "F", "F", "F", "C", "C", "C", "C", "C", "C", "C", "C", "C", "C", "C", "C", "C", "C", "C", "C", "C", "C", "C", "C", "C", "C", "C", "C", "C", "C", "C", "C", "C", "C", "C", "C", "C", "C", "C", "C", "C", "C", "C", "C", "C", "C", "C", "C", "C", "C", "C", "C", "C", "C", "C", "C", "C", "C", "C", "C", "C", "C", "C", "C", "C", "C", "C", "C", "C", "C", "C", "C", "C", "C", "C", "C", "C", "C", "C", "C", "C", "C", "C", "C", "C", "C", "C", "C", "C", "C", "C", "C", "C", "C", "C", "C", "C", "C", "C", "C", "C", "C", "C", "C", "C", "C", "C", "C", "C", "C", "C", "C", "C", "C", "C", "C", "C", "C", "C", "C", "C", "C", "C", "C", "F", "F", "F", "F", "F", "F", "Nb", "Nb", "Nb", "Nb", "Nb", "Nb", "Nb", "Nb", "Nb", "Nb", "Nb", "Nb", "Nb", "Nb", "Nb", "Nb", "Nb", "Nb", "Nb", "Nb"], "cartesian_positions_angstrom": [[-0.009, 3.818, -14.037], [-0.011, 0.8, -14.038], [-0.009, 6.836, -14.036], [-2.53, 7.854, -14.025], [-2.529, 4.82, -14.025], [-1.248, 5.791, -11.83], [-3.809, 6.892, -11.807], [-3.794, 3.834, -11.783], [-1.252, 2.783, -11.758], [1.248, 4.844, -11.747], [-1.259, 2.527, -9.23], [1.26, 5.052, -9.231], [-1.252, 7.559, -9.221], [-3.768, 5.021, -9.227], [-3.769, 7.515, -9.208], [-1.263, 5.068, -9.208], [-1.258, 8.01, -7.911], [-1.261, 2.98, -7.915], [1.259, 4.576, -7.92], [-3.773, 4.576, -7.916], [1.259, 2.968, -7.914], [-1.261, 4.584, -7.913], [-2.515, 2.596, -7.136], [-0.0, 4.959, -7.14], [0.002, 2.595, -7.138], [-2.516, 9.99, -7.14], [-2.516, 7.626, -7.133], [-2.516, 4.96, -7.132], [-0.004, 1.258, -6.32], [0.005, 6.292, -6.321], [-2.514, 6.293, -6.314], [-2.515, 3.778, -6.149], [0.002, 3.777, -6.15], [-2.518, 8.81, -6.15], [-3.779, 6.293, -5.391], [-1.253, 6.296, -5.39], [-1.26, 1.259, -5.386], [-1.257, 3.78, -5.294], [1.261, 3.773, -5.292], [-3.776, 3.776, -5.292], [1.26, 5.042, -4.448], [-1.258, 7.544, -4.447], [-1.258, 5.047, -4.448], [-1.259, 2.512, -4.448], [-3.777, 7.539, -4.448], [-3.777, 5.044, -4.448], [0.0, 0.0, -3.561], [0.0, 2.518, -3.561], [0.0, 5.036, -3.561], [0.0, 7.553, -3.561], [-2.518, 5.036, -3.561], [-2.518, 7.553, -3.561], [0.0, 1.259, -2.67], [0.0, 3.777, -2.67], [0.0, 6.294, -2.67], [-2.518, 3.777, -2.67], [-2.518, 6.294, -2.67], [-2.518, 8.812, -2.67], [-1.259, 8.812, -1.78], [-3.777, 6.294, -1.78], [1.259, 3.777, -1.78], [-1.259, 1.259, -1.78], [-1.259, 3.777, -1.78], [-1.259, 6.294, -1.78], [-3.777, 5.036, -0.89], [-3.777, 7.553, -0.89], [1.259, 5.036, -0.89], [-1.259, 2.518, -0.89], [-1.259, 5.036, -0.89], [-1.259, 7.553, -0.89], [0.0, 7.553, 0.0], [-2.518, 5.036, 0.0], [-2.518, 7.553, 0.0], [0.0, 0.0, 0.0], [0.0, 2.518, 0.0], [0.0, 5.036, 0.0], [-2.518, 3.777, 0.89], [-2.518, 6.294, 0.89], [-2.518, 8.812, 0.89], [0.0, 1.259, 0.89], [0.0, 3.777, 0.89], [0.0, 6.294, 0.89], [-1.259, 1.259, 1.78], [-1.259, 3.777, 1.78], [-1.259, 6.294, 1.78], [-1.259, 8.812, 1.78], [-3.777, 6.294, 1.78], [1.259, 3.777, 1.78], [-1.259, 2.518, 2.67], [-1.259, 5.036, 2.67], [-1.259, 7.553, 2.67], [-3.777, 5.036, 2.67], [-3.777, 7.553, 2.67], [1.259, 5.036, 2.67], [0.0, 0.0, 3.561], [0.0, 2.518, 3.561], [0.0, 5.036, 3.561], [-2.518, 2.518, 3.561], [-2.518, 5.036, 3.561], [-2.518, 7.553, 3.561], [-0.002, 3.763, 4.451], [-2.519, 6.308, 4.451], [-0.001, 1.271, 4.448], [0.001, 6.306, 4.45], [-2.516, 8.799, 4.449], [-2.519, 3.764, 4.448], [-1.258, 1.268, 5.338], [1.259, 3.761, 5.333], [-1.257, 6.31, 5.336], [-3.779, 6.311, 5.34], [-1.257, 8.793, 5.341], [-1.263, 3.766, 5.338], [1.257, 5.03, 6.177], [-1.258, 5.039, 6.174], [-3.778, 5.035, 6.175], [-1.259, 2.518, 6.274], [-3.779, 7.557, 6.278], [-1.257, 7.55, 6.283], [-0.002, 5.036, 7.031], [-2.516, 5.035, 7.029], [2.517, 5.033, 7.031], [-0.004, 2.514, 7.205], [-2.513, 2.52, 7.206], [-2.52, 7.553, 7.201], [-0.002, 1.178, 8.022], [-0.0, 3.854, 8.018], [-0.002, 6.219, 8.02], [-2.52, 8.888, 8.018], [-2.515, 6.218, 8.014], [-2.517, 3.856, 8.024], [-3.778, 4.241, 8.797], [1.254, 5.827, 8.8], [-1.259, 5.837, 8.796], [-1.259, 4.233, 8.798], [-3.773, 5.843, 8.795], [1.26, 4.229, 8.797], [-1.253, 6.331, 10.096], [1.264, 3.752, 10.094], [-3.775, 6.297, 10.1], [-3.772, 3.792, 10.113], [1.259, 6.282, 10.114], [-1.242, 3.75, 10.107], [-1.282, 3.671, 12.61], [1.219, 5.725, 12.617], [-3.766, 4.621, 12.641], [-1.248, 6.637, 12.638], [1.233, 2.677, 12.713], [-2.532, 8.701, 14.891], [-2.53, 5.669, 14.891], [-0.017, 1.651, 14.894], [-0.017, 4.676, 14.897], [-2.532, 2.654, 14.906], [-1.271, 3.662, 17.284], [1.245, 5.68, 17.278], [1.245, 2.654, 17.283], [-3.79, 4.663, 17.278], [-1.275, 6.677, 17.284], [-2.526, 2.652, 19.682], [-0.007, 4.665, 19.683], [-0.008, 1.648, 19.681], [-2.523, 8.703, 19.681], [-2.524, 5.678, 19.689]]}, "structure_relaxed_in_r2scan": {"lattice_angstrom": [[2.518, 5.035, 0.0], [-5.035, 5.035, 0.0], [1.264, 1.847, 38.252]], "species": ["Nb", "Nb", "Nb", "Nb", "Nb", "Nb", "Nb", "Nb", "Nb", "Nb", "F", "F", "F", "F", "F", "F", "C", "C", "C", "C", "C", "C", "C", "C", "C", "C", "C", "C", "C", "C", "C", "C", "C", "C", "C", "C", "C", "C", "C", "C", "C", "C", "C", "C", "C", "C", "C", "C", "C", "C", "C", "C", "C", "C", "C", "C", "C", "C", "C", "C", "C", "C", "C", "C", "C", "C", "C", "C", "C", "C", "C", "C", "C", "C", "C", "C", "C", "C", "C", "C", "C", "C", "C", "C", "C", "C", "C", "C", "C", "C", "C", "C", "C", "C", "C", "C", "C", "C", "C", "C", "C", "C", "C", "C", "C", "C", "C", "C", "C", "C", "C", "C", "C", "C", "C", "C", "C", "C", "C", "C", "C", "C", "C", "C", "C", "C", "C", "C", "C", "C", "C", "C", "C", "C", "C", "C", "F", "F", "F", "F", "F", "F", "Nb", "Nb", "Nb", "Nb", "Nb", "Nb", "Nb", "Nb", "Nb", "Nb", "Nb", "Nb", "Nb", "Nb", "Nb", "Nb", "Nb", "Nb", "Nb", "Nb"], "cartesian_positions_angstrom": [[-0.021, 3.828, -15.214], [-0.021, 0.806, -15.216], [-0.02, 6.849, -15.214], [-2.538, 7.856, -15.215], [-2.539, 4.835, -15.214], [-1.28, 5.841, -12.944], [-3.797, 6.848, -12.948], [-3.798, 3.826, -12.948], [-1.279, 2.821, -12.945], [1.237, 4.837, -12.947], [-1.259, 2.516, -9.209], [1.263, 5.046, -9.206], [-1.256, 7.55, -9.206], [-3.775, 5.046, -9.206], [-3.781, 7.548, -9.201], [-1.26, 5.043, -9.207], [-1.256, 8.003, -7.935], [-1.262, 2.968, -7.938], [1.26, 4.587, -7.937], [-3.775, 4.589, -7.937], [1.258, 2.966, -7.93], [-1.258, 4.59, -7.937], [-2.518, 2.595, -7.13], [0.001, 4.959, -7.133], [-0.004, 2.596, -7.132], [-2.517, 9.992, -7.134], [-2.515, 7.632, -7.131], [-2.517, 4.958, -7.131], [-0.002, 1.258, -6.32], [0.002, 6.294, -6.317], [-2.518, 6.295, -6.317], [-2.517, 3.777, -6.146], [-0.001, 3.778, -6.148], [-2.518, 8.813, -6.148], [-3.779, 6.295, -5.392], [-1.258, 6.294, -5.391], [-1.258, 1.259, -5.389], [-1.258, 3.777, -5.293], [1.259, 3.777, -5.295], [-3.777, 3.776, -5.293], [1.259, 5.044, -4.451], [-1.258, 7.544, -4.451], [-1.258, 5.044, -4.451], [-1.259, 2.51, -4.451], [-3.777, 7.545, -4.451], [-3.777, 5.045, -4.452], [0.0, 0.0, -3.561], [0.0, 2.518, -3.561], [0.0, 5.036, -3.561], [0.0, 7.553, -3.561], [-2.518, 5.036, -3.561], [-2.518, 7.553, -3.561], [0.0, 1.259, -2.67], [0.0, 3.777, -2.67], [0.0, 6.294, -2.67], [-2.518, 3.777, -2.67], [-2.518, 6.294, -2.67], [-2.518, 8.812, -2.67], [-1.259, 8.812, -1.78], [-3.777, 6.294, -1.78], [1.259, 3.777, -1.78], [-1.259, 1.259, -1.78], [-1.259, 3.777, -1.78], [-1.259, 6.294, -1.78], [-3.777, 5.036, -0.89], [-3.777, 7.553, -0.89], [1.259, 5.036, -0.89], [-1.259, 2.518, -0.89], [-1.259, 5.036, -0.89], [-1.259, 7.553, -0.89], [0.0, 7.553, 0.0], [-2.518, 5.036, 0.0], [-2.518, 7.553, 0.0], [0.0, 0.0, 0.0], [0.0, 2.518, 0.0], [0.0, 5.036, 0.0], [-2.518, 3.777, 0.89], [-2.518, 6.294, 0.89], [-2.518, 8.812, 0.89], [0.0, 1.259, 0.89], [0.0, 3.777, 0.89], [0.0, 6.294, 0.89], [-1.259, 1.259, 1.78], [-1.259, 3.777, 1.78], [-1.259, 6.294, 1.78], [-1.259, 8.812, 1.78], [-3.777, 6.294, 1.78], [1.259, 3.777, 1.78], [-1.259, 2.518, 2.67], [-1.259, 5.036, 2.67], [-1.259, 7.553, 2.67], [-3.777, 5.036, 2.67], [-3.777, 7.553, 2.67], [1.259, 5.036, 2.67], [0.0, 0.0, 3.561], [0.0, 2.518, 3.561], [0.0, 5.036, 3.561], [-2.518, 2.518, 3.561], [-2.518, 5.036, 3.561], [-2.518, 7.553, 3.561], [0.0, 3.764, 4.448], [-2.516, 6.307, 4.447], [0.001, 1.271, 4.447], [0.001, 6.308, 4.448], [-2.519, 8.8, 4.449], [-2.513, 3.764, 4.449], [-1.258, 1.273, 5.339], [1.258, 3.765, 5.342], [-1.259, 6.308, 5.34], [-3.775, 6.307, 5.337], [-1.258, 8.8, 5.337], [-1.256, 3.763, 5.345], [1.262, 5.037, 6.18], [-1.258, 5.038, 6.182], [-3.778, 5.036, 6.177], [-1.259, 2.515, 6.286], [-3.774, 7.551, 6.28], [-1.258, 7.554, 6.281], [0.002, 5.035, 7.035], [-2.518, 5.038, 7.032], [2.519, 5.038, 7.035], [0.004, 2.518, 7.21], [-2.52, 2.521, 7.212], [-2.517, 7.553, 7.21], [0.0, 1.181, 8.025], [0.002, 3.856, 8.022], [0.0, 6.216, 8.022], [-2.519, 8.893, 8.021], [-2.516, 6.214, 8.024], [-2.516, 3.86, 8.022], [-3.777, 4.228, 8.821], [1.258, 5.843, 8.823], [-1.256, 5.843, 8.822], [-1.257, 4.227, 8.822], [-3.776, 5.848, 8.826], [1.26, 4.225, 8.825], [-1.253, 6.296, 10.095], [1.261, 3.777, 10.1], [-3.781, 6.303, 10.099], [-3.777, 3.78, 10.095], [1.259, 6.303, 10.092], [-1.258, 3.771, 10.093], [-1.273, 3.662, 13.685], [1.242, 5.676, 13.687], [-3.79, 4.667, 13.684], [-1.273, 6.685, 13.683], [1.244, 2.653, 13.685], [-2.532, 8.696, 15.946], [-2.533, 5.675, 15.945], [-0.015, 1.647, 15.947], [-0.015, 4.668, 15.947], [-2.533, 2.654, 15.948], [-1.275, 3.661, 18.301], [1.244, 5.677, 18.301], [1.244, 2.655, 18.301], [-3.792, 4.668, 18.3], [-1.275, 6.681, 18.3], [-2.533, 2.654, 20.679], [-0.017, 4.667, 20.679], [-0.016, 1.647, 20.679], [-2.534, 8.697, 20.678], [-2.533, 5.676, 20.679]]}}, {"contact_face": "(100)", "contact_strains_percent": [-3.6, -3.6], "area_angstrom2": 50.7, "formula": "C176F16Nb40", "electron_barrier_eV": 0.7, "hole_barrier_eV": 4.6, "interface_energy_J_per_m2": -1.61, "k_mesh": [4, 4, 1], "largest_force_eV_per_angstrom": 0.267, "relaxation_settled": false, "thickest_mixed_layer_angstrom": 0.0, "contact_atoms": 40, "contact_atoms_over_3.6_angstrom_from_the_semiconductors": 40, "structure_from_the_learned_potential": {"lattice_angstrom": [[5.035, 5.035, 0.0], [-5.035, 5.035, 0.0], [2.635, 1.385, 37.508]], "species": ["Nb", "Nb", "Nb", "Nb", "Nb", "Nb", "Nb", "Nb", "Nb", "Nb", "F", "F", "F", "F", "F", "F", "F", "F", "C", "C", "C", "C", "C", "C", "C", "C", "C", "C", "C", "C", "C", "C", "C", "C", "C", "C", "C", "C", "C", "C", "C", "C", "C", "C", "C", "C", "C", "C", "C", "C", "C", "C", "C", "C", "C", "C", "C", "C", "C", "C", "C", "C", "C", "C", "C", "C", "C", "C", "C", "C", "C", "C", "C", "C", "C", "C", "C", "C", "C", "C", "C", "C", "C", "C", "C", "C", "C", "C", "C", "C", "C", "C", "C", "C", "C", "C", "C", "C", "C", "C", "C", "C", "C", "C", "C", "C", "C", "C", "C", "C", "C", "C", "C", "C", "C", "C", "C", "C", "C", "C", "C", "C", "C", "C", "C", "C", "C", "C", "C", "C", "C", "C", "C", "C", "C", "C", "C", "C", "C", "C", "C", "C", "C", "C", "C", "C", "C", "C", "C", "C", "C", "C", "C", "C", "C", "C", "C", "C", "C", "C", "C", "C", "C", "C", "C", "C", "C", "C", "C", "C", "C", "C", "C", "C", "C", "C", "C", "C", "C", "C", "C", "C", "C", "C", "C", "C", "C", "C", "C", "C", "C", "C", "C", "C", "F", "F", "F", "F", "F", "F", "F", "F", "Nb", "Nb", "Nb", "Nb", "Nb", "Nb", "Nb", "Nb", "Nb", "Nb", "Nb", "Nb", "Nb", "Nb", "Nb", "Nb", "Nb", "Nb", "Nb", "Nb", "Nb", "Nb", "Nb", "Nb", "Nb", "Nb", "Nb", "Nb", "Nb", "Nb"], "cartesian_positions_angstrom": [[-0.491, 6.017, -14.004], [0.495, 9.081, -14.009], [-1.527, 3.006, -14.003], [1.533, 2.02, -14.006], [2.521, 5.033, -13.903], [-1.443, 7.995, -12.386], [-2.52, 5.035, -12.397], [1.444, 7.116, -12.386], [0.443, 3.964, -12.378], [-0.432, 1.067, -12.371], [-1.234, 3.764, -10.124], [1.232, 1.259, -10.118], [3.756, 6.305, -10.111], [1.276, 6.272, -10.111], [1.281, 3.774, -10.107], [3.769, 3.796, -10.102], [-1.283, 6.312, -10.098], [-3.753, 3.766, -10.105], [-0.802, 3.779, -8.8], [0.802, 1.25, -8.798], [-0.808, 6.294, -8.792], [0.799, 6.294, -8.796], [-0.8, 1.257, -8.794], [-0.796, 8.814, -8.784], [0.811, 8.812, -8.795], [0.802, 3.778, -8.791], [-1.186, 2.516, -8.029], [3.85, 5.039, -8.017], [1.187, 7.551, -8.025], [-1.186, 7.553, -8.022], [-3.85, 5.032, -8.02], [-1.185, 5.034, -8.02], [1.184, 2.514, -8.029], [1.184, 5.04, -8.021], [-2.521, 7.549, -7.209], [-2.519, 5.03, -7.203], [-2.513, 2.518, -7.205], [2.516, 5.031, -7.202], [0.0, 2.518, -7.036], [0.0, 5.034, -7.03], [0.002, 7.554, -7.034], [-5.033, 5.032, -7.033], [2.516, 3.769, -6.277], [-2.518, 6.292, -6.277], [-2.516, 3.772, -6.271], [2.519, 6.294, -6.28], [0.002, 3.775, -6.174], [0.004, 6.297, -6.179], [-0.0, 8.81, -6.174], [-0.005, 1.258, -6.181], [3.762, 6.292, -5.339], [3.76, 3.776, -5.337], [1.274, 3.774, -5.336], [-3.763, 3.775, -5.337], [1.276, 6.294, -5.34], [-1.269, 3.778, -5.335], [-1.269, 6.292, -5.339], [-3.766, 6.292, -5.341], [3.764, 5.035, -4.448], [-1.272, 7.55, -4.451], [-1.271, 2.515, -4.451], [1.271, 2.515, -4.45], [-3.763, 5.034, -4.448], [1.269, 5.037, -4.448], [1.272, 7.551, -4.45], [-1.271, 5.036, -4.446], [0.0, 0.0, -3.561], [0.0, 2.518, -3.561], [-2.518, 2.518, -3.561], [-2.518, 5.036, -3.561], [2.518, 2.518, -3.561], [2.518, 5.036, -3.561], [0.0, 5.036, -3.561], [0.0, 7.553, -3.561], [0.0, 1.259, -2.67], [0.0, 3.777, -2.67], [-2.518, 3.777, -2.67], [-2.518, 6.294, -2.67], [2.518, 3.777, -2.67], [2.518, 6.294, -2.67], [0.0, 6.294, -2.67], [0.0, 8.812, -2.67], [-3.777, 3.777, -1.78], [1.259, 1.259, -1.78], [-1.259, 1.259, -1.78], [-1.259, 3.777, -1.78], [-1.259, 6.294, -1.78], [3.777, 3.777, -1.78], [1.259, 3.777, -1.78], [1.259, 6.294, -1.78], [-3.777, 5.036, -0.89], [1.259, 2.518, -0.89], [-1.259, 2.518, -0.89], [-1.259, 5.036, -0.89], [-1.259, 7.553, -0.89], [3.777, 5.036, -0.89], [1.259, 5.036, -0.89], [1.259, 7.553, -0.89], [-2.518, 2.518, 0.0], [-2.518, 5.036, 0.0], [0.0, 0.0, 0.0], [0.0, 2.518, 0.0], [0.0, 5.036, 0.0], [0.0, 7.553, 0.0], [2.518, 2.518, 0.0], [2.518, 5.036, 0.0], [-2.518, 3.777, 0.89], [-2.518, 6.294, 0.89], [0.0, 1.259, 0.89], [0.0, 3.777, 0.89], [0.0, 6.294, 0.89], [0.0, 8.812, 0.89], [2.518, 3.777, 0.89], [2.518, 6.294, 0.89], [-1.259, 1.259, 1.78], [-1.259, 3.777, 1.78], [-3.777, 3.777, 1.78], [1.259, 1.259, 1.78], [1.259, 3.777, 1.78], [1.259, 6.294, 1.78], [-1.259, 6.294, 1.78], [3.777, 3.777, 1.78], [-1.259, 2.518, 2.67], [-1.259, 5.036, 2.67], [-3.777, 5.036, 2.67], [1.259, 2.518, 2.67], [1.259, 5.036, 2.67], [1.259, 7.553, 2.67], [-1.259, 7.553, 2.67], [3.777, 5.036, 2.67], [0.0, 0.0, 3.561], [0.0, 2.518, 3.561], [-2.518, 2.518, 3.561], [-2.518, 5.036, 3.561], [2.518, 2.518, 3.561], [2.518, 5.036, 3.561], [0.0, 5.036, 3.561], [0.0, 7.553, 3.561], [0.003, 3.777, 4.444], [0.0, 1.26, 4.444], [-0.001, 6.293, 4.443], [0.002, 8.811, 4.443], [2.521, 3.778, 4.454], [2.518, 6.294, 4.451], [-2.519, 3.777, 4.453], [-2.517, 6.295, 4.454], [-1.244, 3.777, 5.332], [-1.246, 1.264, 5.337], [1.245, 8.812, 5.337], [-1.242, 8.811, 5.336], [1.245, 1.257, 5.337], [1.248, 3.775, 5.336], [-1.245, 6.287, 5.336], [1.246, 6.294, 5.335], [-1.248, 2.523, 6.225], [3.795, 5.037, 6.221], [1.247, 2.516, 6.224], [-1.244, 5.032, 6.228], [1.25, 5.035, 6.223], [1.239, 7.552, 6.224], [-3.791, 5.034, 6.225], [-1.241, 7.548, 6.22], [-2.514, 7.553, 7.059], [2.513, 7.549, 7.059], [2.523, 5.04, 7.061], [-2.519, 5.036, 7.062], [5.036, 5.037, 7.166], [-0.0, 2.518, 7.161], [0.005, 5.032, 7.163], [-0.001, 7.553, 7.168], [2.519, 3.778, 7.913], [-2.518, 3.774, 7.914], [-2.52, 6.297, 7.916], [2.514, 6.296, 7.922], [0.0, 1.261, 8.09], [-0.004, 3.774, 8.092], [0.002, 8.813, 8.092], [-0.004, 6.29, 8.09], [-3.706, 6.296, 8.911], [1.332, 3.774, 8.904], [-3.701, 3.775, 8.911], [1.326, 6.29, 8.912], [3.703, 3.774, 8.906], [-1.336, 6.3, 8.91], [-1.336, 3.776, 8.91], [3.704, 6.291, 8.91], [-1.718, 5.038, 9.676], [1.717, 5.03, 9.678], [1.705, 2.52, 9.682], [1.714, 7.55, 9.678], [-3.322, 5.038, 9.684], [3.326, 5.029, 9.679], [-1.722, 7.556, 9.684], [-1.72, 2.514, 9.682], [1.238, 2.527, 10.992], [1.244, 5.066, 10.995], [-1.238, 5.035, 10.992], [-3.758, 5.048, 11.003], [3.802, 5.019, 10.983], [1.244, 7.542, 10.998], [-1.249, 7.532, 11.0], [-1.29, 2.508, 11.007], [2.156, 7.418, 13.248], [-2.005, 5.294, 13.264], [-1.008, 8.432, 13.267], [0.122, 1.316, 13.282], [1.162, 4.294, 13.278], [0.086, 6.362, 14.782], [3.106, 5.381, 14.883], [-0.899, 3.349, 14.873], [-3.961, 4.329, 14.885], [2.114, 2.315, 14.9], [-0.911, 8.373, 16.594], [-1.911, 5.358, 16.591], [2.1, 7.372, 16.584], [1.094, 4.366, 16.59], [0.092, 1.332, 16.609], [3.124, 5.374, 18.353], [2.119, 2.351, 18.354], [-3.925, 4.364, 18.353], [0.104, 6.379, 18.35], [-0.903, 3.358, 18.352], [2.13, 7.403, 20.039], [1.121, 4.382, 20.04], [0.114, 1.362, 20.043], [-0.892, 8.411, 20.039], [-1.901, 5.389, 20.039], [-3.912, 4.405, 21.801], [0.12, 6.41, 21.782], [-0.884, 3.379, 21.803], [3.15, 5.405, 21.805], [2.124, 2.38, 21.805]]}, "structure_relaxed_in_r2scan": {"lattice_angstrom": [[5.035, 5.035, 0.0], [-5.035, 5.035, 0.0], [2.545, 1.48, 39.823]], "species": ["Nb", "Nb", "Nb", "Nb", "Nb", "Nb", "Nb", "Nb", "Nb", "Nb", "F", "F", "F", "F", "F", "F", "F", "F", "C", "C", "C", "C", "C", "C", "C", "C", "C", "C", "C", "C", "C", "C", "C", "C", "C", "C", "C", "C", "C", "C", "C", "C", "C", "C", "C", "C", "C", "C", "C", "C", "C", "C", "C", "C", "C", "C", "C", "C", "C", "C", "C", "C", "C", "C", "C", "C", "C", "C", "C", "C", "C", "C", "C", "C", "C", "C", "C", "C", "C", "C", "C", "C", "C", "C", "C", "C", "C", "C", "C", "C", "C", "C", "C", "C", "C", "C", "C", "C", "C", "C", "C", "C", "C", "C", "C", "C", "C", "C", "C", "C", "C", "C", "C", "C", "C", "C", "C", "C", "C", "C", "C", "C", "C", "C", "C", "C", "C", "C", "C", "C", "C", "C", "C", "C", "C", "C", "C", "C", "C", "C", "C", "C", "C", "C", "C", "C", "C", "C", "C", "C", "C", "C", "C", "C", "C", "C", "C", "C", "C", "C", "C", "C", "C", "C", "C", "C", "C", "C", "C", "C", "C", "C", "C", "C", "C", "C", "C", "C", "C", "C", "C", "C", "C", "C", "C", "C", "C", "C", "C", "C", "C", "C", "C", "C", "F", "F", "F", "F", "F", "F", "F", "F", "Nb", "Nb", "Nb", "Nb", "Nb", "Nb", "Nb", "Nb", "Nb", "Nb", "Nb", "Nb", "Nb", "Nb", "Nb", "Nb", "Nb", "Nb", "Nb", "Nb", "Nb", "Nb", "Nb", "Nb", "Nb", "Nb", "Nb", "Nb", "Nb", "Nb"], "cartesian_positions_angstrom": [[-0.409, 6.045, -15.323], [0.594, 9.082, -15.334], [-1.42, 3.04, -15.333], [1.604, 2.019, -15.331], [2.608, 5.046, -15.343], [-1.556, 8.082, -13.776], [-2.596, 5.042, -13.784], [1.459, 7.048, -13.767], [0.474, 4.026, -13.769], [-0.607, 1.02, -13.755], [-1.258, 3.778, -10.093], [1.263, 1.261, -10.095], [3.77, 6.29, -10.103], [1.273, 6.295, -10.096], [1.271, 3.778, -10.102], [3.765, 3.777, -10.095], [-1.26, 6.29, -10.1], [-3.77, 3.771, -10.095], [-0.801, 3.774, -8.824], [0.813, 1.256, -8.824], [-0.808, 6.294, -8.829], [0.813, 6.292, -8.83], [-0.808, 1.26, -8.832], [-0.813, 8.809, -8.827], [0.809, 8.812, -8.826], [0.82, 3.778, -8.83], [-1.178, 2.516, -8.023], [3.859, 5.037, -8.028], [1.182, 7.551, -8.026], [-1.181, 7.55, -8.022], [-3.852, 5.033, -8.019], [-1.175, 5.035, -8.025], [1.183, 2.517, -8.026], [1.188, 5.036, -8.025], [-2.518, 7.553, -7.21], [-2.512, 5.032, -7.212], [-2.517, 2.514, -7.214], [2.524, 5.032, -7.213], [0.004, 2.52, -7.036], [0.006, 5.036, -7.038], [0.002, 7.552, -7.037], [-5.034, 5.035, -7.035], [2.518, 3.776, -6.283], [-2.514, 6.291, -6.285], [-2.518, 3.772, -6.285], [2.524, 6.291, -6.287], [0.001, 3.779, -6.181], [0.003, 6.294, -6.18], [0.001, 8.81, -6.181], [0.004, 1.26, -6.183], [3.769, 6.296, -5.343], [3.765, 3.779, -5.342], [1.272, 3.777, -5.341], [-3.763, 3.776, -5.341], [1.277, 6.294, -5.344], [-1.271, 3.777, -5.342], [-1.268, 6.295, -5.34], [-3.76, 6.295, -5.342], [3.764, 5.037, -4.452], [-1.272, 7.556, -4.452], [-1.272, 2.518, -4.452], [1.272, 2.518, -4.451], [-3.763, 5.036, -4.451], [1.272, 5.036, -4.452], [1.272, 7.552, -4.452], [-1.272, 5.035, -4.451], [0.0, 0.0, -3.561], [0.0, 2.518, -3.561], [-2.518, 2.518, -3.561], [-2.518, 5.036, -3.561], [2.518, 2.518, -3.561], [2.518, 5.036, -3.561], [0.0, 5.036, -3.561], [0.0, 7.553, -3.561], [0.0, 1.259, -2.67], [0.0, 3.777, -2.67], [-2.518, 3.777, -2.67], [-2.518, 6.294, -2.67], [2.518, 3.777, -2.67], [2.518, 6.294, -2.67], [0.0, 6.294, -2.67], [0.0, 8.812, -2.67], [-3.777, 3.777, -1.78], [1.259, 1.259, -1.78], [-1.259, 1.259, -1.78], [-1.259, 3.777, -1.78], [-1.259, 6.294, -1.78], [3.777, 3.777, -1.78], [1.259, 3.777, -1.78], [1.259, 6.294, -1.78], [-3.777, 5.036, -0.89], [1.259, 2.518, -0.89], [-1.259, 2.518, -0.89], [-1.259, 5.036, -0.89], [-1.259, 7.553, -0.89], [3.777, 5.036, -0.89], [1.259, 5.036, -0.89], [1.259, 7.553, -0.89], [-2.518, 2.518, 0.0], [-2.518, 5.036, 0.0], [0.0, 0.0, 0.0], [0.0, 2.518, 0.0], [0.0, 5.036, 0.0], [0.0, 7.553, 0.0], [2.518, 2.518, 0.0], [2.518, 5.036, 0.0], [-2.518, 3.777, 0.89], [-2.518, 6.294, 0.89], [0.0, 1.259, 0.89], [0.0, 3.777, 0.89], [0.0, 6.294, 0.89], [0.0, 8.812, 0.89], [2.518, 3.777, 0.89], [2.518, 6.294, 0.89], [-1.259, 1.259, 1.78], [-1.259, 3.777, 1.78], [-3.777, 3.777, 1.78], [1.259, 1.259, 1.78], [1.259, 3.777, 1.78], [1.259, 6.294, 1.78], [-1.259, 6.294, 1.78], [3.777, 3.777, 1.78], [-1.259, 2.518, 2.67], [-1.259, 5.036, 2.67], [-3.777, 5.036, 2.67], [1.259, 2.518, 2.67], [1.259, 5.036, 2.67], [1.259, 7.553, 2.67], [-1.259, 7.553, 2.67], [3.777, 5.036, 2.67], [0.0, 0.0, 3.561], [0.0, 2.518, 3.561], [-2.518, 2.518, 3.561], [-2.518, 5.036, 3.561], [2.518, 2.518, 3.561], [2.518, 5.036, 3.561], [0.0, 5.036, 3.561], [0.0, 7.553, 3.561], [0.003, 3.777, 4.445], [0.001, 1.259, 4.445], [0.0, 6.294, 4.446], [0.003, 8.812, 4.446], [2.518, 3.776, 4.453], [2.516, 6.294, 4.454], [-2.515, 3.776, 4.454], [-2.518, 6.294, 4.454], [-1.243, 3.777, 5.339], [-1.246, 1.258, 5.337], [1.249, 8.812, 5.339], [-1.245, 8.814, 5.338], [1.246, 1.259, 5.34], [1.248, 3.775, 5.34], [-1.246, 6.295, 5.339], [1.246, 6.296, 5.341], [-1.244, 2.517, 6.228], [3.792, 5.036, 6.23], [1.244, 2.517, 6.232], [-1.246, 5.036, 6.228], [1.244, 5.035, 6.228], [1.244, 7.554, 6.231], [-3.792, 5.035, 6.23], [-1.243, 7.555, 6.227], [-2.515, 7.555, 7.067], [2.518, 7.55, 7.068], [2.517, 5.035, 7.068], [-2.518, 5.034, 7.068], [5.036, 5.037, 7.176], [-0.002, 2.521, 7.175], [-0.001, 5.036, 7.172], [-0.001, 7.55, 7.174], [2.519, 3.777, 7.923], [-2.518, 3.774, 7.922], [-2.518, 6.295, 7.92], [2.518, 6.292, 7.925], [0.003, 1.262, 8.098], [0.002, 3.78, 8.102], [0.002, 8.81, 8.097], [0.0, 6.292, 8.103], [-3.696, 6.288, 8.908], [1.34, 3.772, 8.911], [-3.698, 3.777, 8.91], [1.338, 6.294, 8.914], [3.701, 3.779, 8.907], [-1.339, 6.3, 8.911], [-1.337, 3.778, 8.909], [3.701, 6.295, 8.906], [-1.705, 5.039, 9.714], [1.7, 5.032, 9.715], [1.71, 2.511, 9.711], [1.708, 7.554, 9.716], [-3.324, 5.033, 9.714], [3.319, 5.037, 9.705], [-1.706, 7.559, 9.713], [-1.71, 2.518, 9.707], [1.263, 2.512, 10.986], [1.238, 5.036, 10.985], [-1.257, 5.039, 10.991], [-3.785, 5.032, 10.984], [3.77, 5.038, 10.978], [1.256, 7.556, 10.991], [-1.251, 7.556, 10.984], [-1.259, 2.514, 10.98], [2.157, 7.399, 14.36], [-1.734, 5.261, 14.338], [-0.835, 8.347, 14.387], [0.267, 1.285, 14.382], [1.201, 4.334, 14.369], [0.055, 6.323, 15.925], [3.073, 5.331, 15.9], [-0.941, 3.281, 15.929], [-3.971, 4.311, 15.94], [2.082, 2.28, 15.925], [-1.054, 8.342, 17.615], [-2.036, 5.31, 17.62], [1.976, 7.329, 17.616], [0.978, 4.316, 17.618], [-0.032, 1.284, 17.6], [3.05, 5.367, 19.358], [2.042, 2.342, 19.362], [-3.999, 4.359, 19.358], [0.028, 6.376, 19.373], [-0.976, 3.35, 19.358], [2.181, 7.465, 21.045], [1.17, 4.448, 21.052], [0.164, 1.424, 21.034], [-0.842, 8.474, 21.049], [-1.848, 5.459, 21.046], [-3.803, 4.5, 22.791], [0.221, 6.52, 22.797], [-0.79, 3.496, 22.789], [3.244, 5.506, 22.79], [2.228, 2.492, 22.792]]}}], "notes_on_the_results": {"notes": ["the relaxation of cell 3 stopped before it had settled, so those values aren't a fully relaxed interface's"]}, "run_times": ["structure search with the learned potential PET-MAD, 3 runs (162 to 232 atoms): 1,474 to 2,018 s each on 16 vCPUs (AMD EPYC).", "r²SCAN relaxation in our DFT code, 3 runs (162 to 232 atoms): 719 to 1,110 s each on 16 vCPUs (Intel Xeon).", "r²SCAN single point in our DFT code, 3 runs (162 to 232 atoms): 483 to 1,025 s each on 16 vCPUs (AMD EPYC, Intel Xeon)."]}